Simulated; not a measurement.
{"formula": "C5H6AgClN2O4", "space_group": "P-1", "property": "phonon spectrum", "method": {"name": "harmonic phonons by finite displacements in r²SCAN+rVV10", "program": "The DFT code for the forces and phonopy 4.13 for the interpolation, with our own scripts for the force constants and sums", "known_error": "In our tests of r²SCAN on insulators without moments, the highest optical frequency at Γ, without any longitudinal shift, was typically 1.3% from the measured one (91 crystals) and the entropy at 298 K 1.2% (62), with nine in ten within about 6 and 4%, but one soft polar mode was 30% too low."}, "notes": ["The force constants are from frozen waves at 8 distinct wavevectors, on a superlattice that is at least 9 Å across. One further wave was calculated apart, and the interpolation doesn't use it.", "The LO–TO splitting is from Born charges and ε∞ found by perturbation theory with r²SCAN.", "The optical frequencies at Γ are without the shift of the longitudinal modes.", "The sums over the modes are given whether or not the crystal survives to each temperature, and leave out anharmonicity and thermal expansion.", "An instability between the calculated wavevectors could be missed, as could a weak one to a uniform strain.", "The Debye temperature is that of a Debye spectrum with the same mean frequency, and can lie far from the usual one, which rests on the sound waves.", "Wavevectors q are in the reciprocal axes of the conventional cell.", "The remaining notes are on the crystal's structure and ground state.", "r²SCAN+rVV10 puts Cu's and Ag's filled d levels too high, so such a compound's gap is typically 0.6 to 1.1 eV too narrow, and can close."], "caution": "Some of these results are doubtful; see the notes after them.", "structure": {"cell": {"a": 4.991, "b": 8.864, "c": 9.461, "alpha": 93.17, "beta": 97.54, "gamma": 100.96}, "sites": [["Ag", "1a", 0, 0, 0], ["Ag", "1h", 0.5, 0.5, 0.5], ["C", "2i", 0.0312, 0.1967, 0.3619], ["C", "2i", 0.0272, 0.3895, 0.1942], ["C", "2i", 0.1155, 0.2567, 0.2377], ["C", "2i", 0.1439, 0.5467, 0.7275], ["C", "2i", 0.1398, 0.7321, 0.5659], ["O", "2i", 0.1664, 0.7992, 0.1898], ["O", "2i", 0.3991, 0.056, 0.8424], ["O", "2i", 0.4267, 0.2395, 0.6691], ["O", "2i", 0.4832, 0.6763, 0.084], ["N", "2i", 0.2306, 0.6064, 0.6098], ["N", "2i", 0.274, 0.1843, 0.1565], ["H", "2i", 0.0967, 0.0949, 0.4009], ["H", "2i", 0.0925, 0.4423, 0.1006], ["H", "2i", 0.2147, 0.4438, 0.759], ["H", "2i", 0.2071, 0.7751, 0.4688], ["H", "2i", 0.3776, 0.2522, 0.0896], ["H", "2i", 0.397, 0.1205, 0.2098], ["Cl", "2i", 0.4557, 0.7942, 0.1911]], "relaxed_in": "r²SCAN+rVV10", "starting_structure": "a measured one from the Crystallography Open Database"}, "values": {"has_imaginary_modes": null, "highest_frequency_cm-1": 3513, "optical_frequencies_at_gamma_cm-1": [34, 35, 45, 50, 56, 60, 65, 68, 69, 76, 81, 82, 91, 98, 103, 109, 113, 124, 127, 131, 151, 152, 174, 181, 223, 232, 253, 324, 361, 391, 395, 404, 406, 444, 444, 464, 465, 534, 534, 566, 576, 604, 604, 611, 611, 614, 616, 673, 677, 685, 696, 743, 743, 831, 833, 849, 852, 853, 859, 891, 902, 932, 932, 973, 978, 993, 996, 1041, 1042, 1059, 1065, 1079, 1083, 1085, 1086, 1101, 1106, 1108, 1126, 1151, 1155, 1233, 1239, 1317, 1320, 1334, 1335, 1377, 1379, 1474, 1475, 1529, 1533, 1594, 1597, 1637, 1642, 1657, 1660, 3177, 3177, 3190, 3190, 3192, 3193, 3215, 3216, 3394, 3395, 3506, 3509], "highest_longitudinal_frequency_at_gamma_cm-1": 3513, "frequencies_at_zone_boundary_cm-1": {"q = (0, 1/2, 1/2)": [16, 27, 34, 38, 41, 50, 51, 53, 66, 68, 70, 76, 81, 83, 92, 95, 96, 97, 108, 117, 118, 124, 132, 142, 145, 171, 186, 223, 232, 252, 325, 361, 390, 396, 403, 408, 444, 444, 464, 464, 534, 536, 567, 576, 604, 605, 610, 613, 616, 620, 673, 675, 685, 699, 743, 744, 831, 833, 853, 853, 854, 859, 893, 927, 932, 932, 975, 978, 992, 997, 1039, 1045, 1056, 1061, 1079, 1081, 1082, 1090, 1101, 1109, 1129, 1138, 1151, 1153, 1233, 1242, 1318, 1321, 1333, 1336, 1376, 1380, 1474, 1476, 1532, 1532, 1595, 1596, 1638, 1645, 1657, 1660, 3177, 3177, 3190, 3190, 3192, 3194, 3215, 3216, 3394, 3398, 3506, 3511], "q = (1/2, 0, 0)": [23, 28, 29, 37, 47, 51, 58, 60, 64, 66, 73, 73, 80, 89, 90, 95, 100, 101, 106, 108, 114, 135, 138, 145, 149, 168, 182, 204, 212, 247, 335, 366, 388, 393, 405, 407, 444, 444, 463, 464, 539, 539, 568, 574, 605, 606, 612, 613, 616, 616, 675, 676, 687, 692, 740, 742, 830, 839, 849, 854, 856, 858, 876, 877, 931, 932, 972, 975, 992, 995, 1038, 1045, 1060, 1065, 1078, 1078, 1089, 1100, 1107, 1120, 1122, 1125, 1151, 1156, 1238, 1239, 1323, 1325, 1332, 1334, 1377, 1381, 1474, 1475, 1530, 1534, 1595, 1595, 1640, 1645, 1660, 1660, 3177, 3177, 3190, 3190, 3192, 3194, 3215, 3215, 3395, 3396, 3506, 3509], "q = (1/2, 1/2, 1/2)": [23, 28, 30, 35, 43, 46, 50, 58, 64, 67, 70, 72, 76, 82, 86, 91, 95, 98, 108, 114, 115, 129, 142, 147, 154, 178, 180, 204, 213, 247, 335, 365, 387, 394, 405, 406, 444, 445, 464, 465, 538, 541, 568, 575, 605, 606, 612, 614, 615, 616, 676, 676, 686, 692, 740, 742, 830, 831, 849, 849, 856, 860, 878, 887, 931, 932, 972, 975, 992, 995, 1041, 1044, 1057, 1063, 1080, 1083, 1096, 1096, 1105, 1106, 1120, 1123, 1155, 1155, 1238, 1239, 1324, 1325, 1332, 1333, 1379, 1379, 1474, 1475, 1531, 1532, 1595, 1597, 1640, 1646, 1658, 1661, 3177, 3177, 3190, 3190, 3193, 3193, 3215, 3216, 3395, 3396, 3506, 3510], "q = (1/2, 1/2, 0)": [24, 31, 34, 36, 45, 47, 56, 58, 65, 69, 72, 73, 76, 83, 90, 93, 96, 99, 106, 108, 124, 129, 138, 148, 160, 166, 179, 186, 228, 251, 327, 370, 387, 394, 405, 407, 444, 444, 464, 464, 535, 544, 566, 577, 606, 606, 612, 614, 615, 616, 675, 677, 686, 692, 739, 742, 829, 835, 847, 852, 856, 858, 879, 884, 931, 932, 972, 975, 992, 995, 1039, 1046, 1058, 1062, 1081, 1082, 1092, 1092, 1110, 1113, 1122, 1122, 1153, 1156, 1236, 1240, 1322, 1326, 1332, 1333, 1379, 1379, 1475, 1475, 1532, 1532, 1595, 1596, 1642, 1644, 1658, 1661, 3177, 3177, 3190, 3190, 3193, 3193, 3215, 3216, 3395, 3396, 3506, 3509], "q = (0, 1/2, 0)": [25, 28, 29, 37, 40, 45, 48, 60, 60, 64, 70, 71, 76, 80, 88, 90, 96, 102, 110, 110, 124, 126, 128, 142, 167, 170, 178, 220, 240, 248, 325, 361, 390, 396, 405, 405, 444, 444, 464, 465, 532, 538, 569, 574, 604, 604, 610, 612, 618, 618, 673, 676, 686, 700, 743, 744, 830, 834, 849, 853, 857, 858, 905, 911, 932, 932, 975, 978, 993, 997, 1039, 1044, 1065, 1069, 1078, 1081, 1084, 1094, 1107, 1109, 1118, 1122, 1152, 1154, 1235, 1239, 1319, 1320, 1334, 1335, 1378, 1379, 1474, 1476, 1532, 1532, 1595, 1597, 1640, 1644, 1657, 1660, 3177, 3177, 3190, 3190, 3192, 3194, 3215, 3216, 3394, 3395, 3506, 3511], "q = (1/2, 0, 1/2)": [26, 27, 29, 36, 39, 49, 58, 61, 64, 67, 72, 74, 77, 86, 90, 96, 99, 101, 105, 109, 116, 125, 141, 144, 160, 169, 180, 186, 227, 251, 328, 370, 387, 394, 404, 407, 444, 444, 464, 464, 537, 542, 566, 577, 605, 606, 612, 613, 615, 616, 676, 676, 686, 692, 740, 741, 833, 833, 849, 852, 858, 858, 876, 880, 931, 932, 972, 975, 992, 995, 1038, 1044, 1064, 1065, 1078, 1083, 1087, 1102, 1104, 1112, 1120, 1125, 1155, 1155, 1238, 1238, 1323, 1325, 1333, 1333, 1378, 1380, 1474, 1475, 1532, 1532, 1595, 1596, 1642, 1643, 1659, 1661, 3177, 3177, 3190, 3190, 3192, 3194, 3215, 3215, 3395, 3397, 3506, 3509], "q = (0, 0, 1/2)": [27, 29, 32, 33, 39, 42, 51, 54, 58, 67, 68, 72, 76, 86, 89, 89, 96, 98, 116, 118, 122, 128, 132, 134, 164, 171, 180, 218, 240, 247, 326, 360, 390, 396, 405, 406, 444, 444, 464, 465, 533, 537, 569, 574, 604, 605, 611, 612, 616, 616, 675, 675, 685, 696, 743, 743, 831, 833, 851, 853, 858, 858, 903, 910, 932, 932, 974, 978, 993, 996, 1039, 1044, 1060, 1065, 1079, 1080, 1087, 1088, 1103, 1104, 1126, 1134, 1151, 1156, 1234, 1241, 1320, 1320, 1334, 1335, 1378, 1378, 1474, 1475, 1532, 1532, 1595, 1596, 1641, 1643, 1657, 1659, 3177, 3177, 3190, 3190, 3192, 3194, 3215, 3216, 3396, 3398, 3506, 3510]}, "dispersion_cm-1": {"(ζ, 0, 0)": {"ζ = 0": [0, 0, 0, 34, 35, 45, 52, 57, 60, 65, 67, 73, 76, 81, 82, 91, 102, "…", 3216, 3395, 3398, 3506, 3510], "ζ = 1/4*": [11, 24, 34, 38, 42, 44, 52, 53, 62, 64, 69, 71, 77, 82, 91, "…", 3216, 3395, 3397, 3506, 3509], "ζ = 1/2": [23, 28, 29, 37, 47, 51, 58, 60, 64, 66, 73, 73, 80, 89, 90, 95, "…", 3215, 3395, 3396, 3506, 3509]}, "(0, ζ, 0)": {"ζ = 0": [0, 0, 0, 34, 35, 46, 53, 57, 60, 65, 67, 71, 76, 81, 82, 91, 100, "…", 3216, 3394, 3395, 3506, 3511], "ζ = 1/4*": [16, 19, 27, 35, 36, 45, 52, 58, 60, 64, 66, 74, 76, 81, 84, "…", 3216, 3394, 3395, 3506, 3511], "ζ = 1/2": [25, 28, 29, 37, 40, 45, 48, 60, 60, 64, 70, 71, 76, 79, 88, "…", 3216, 3394, 3395, 3506, 3511]}, "(0, 0, ζ)": {"ζ = 0": [0, 0, 0, 34, 37, 45, 52, 59, 60, 65, 67, 69, 76, 82, 82, 91, 98, 103, "…", 3216, 3395, 3398, 3506, 3510], "ζ = 1/4*": [15, 17, 29, 34, 39, 42, 51, 56, 61, 64, 68, 71, 77, 81, 86, "…", 3216, 3395, 3398, 3506, 3510], "ζ = 1/2": [27, 29, 32, 33, 39, 42, 51, 54, 58, 67, 68, 72, 76, 86, 89, "…", 3216, 3396, 3398, 3506, 3510]}}, "density_of_states": {"bin_width_cm-1": 200, "percent_of_modes": [24, 6, 9, 11, 12, 12, 7, 5, 4, 0, 0, 0, 0, 0, 0, 5, 4, 2]}, "mean_frequency_cm-1": 973, "mean_frequency_by_element_cm-1": {"Ag": 89, "C": 863, "O": 464, "N": 701, "H": 1699, "Cl": 634}, "debye_temperature_of_the_mean_frequency_K": 1867, "widest_gap_cm-1": 1513, "branch_groups": [{"branches": 30, "range_cm-1": [0, 253], "kinetic_energy_percent": {"O": 33, "C": 25, "Ag": 19, "N": 11}}, {"branches": 1, "range_cm-1": [324, 335], "kinetic_energy_percent": {"N": 71, "C": 16, "H": 11}}, {"branches": 1, "range_cm-1": [360, 370], "kinetic_energy_percent": {"N": 65, "C": 13, "Ag": 11, "H": 11}}, {"branches": 2, "range_cm-1": [387, 396], "kinetic_energy_percent": {"C": 69, "H": 30}}, {"branches": 2, "range_cm-1": [403, 408], "kinetic_energy_percent": {"C": 34, "H": 33, "N": 31}}, {"branches": 2, "range_cm-1": [444, 445], "kinetic_energy_percent": {"O": 99}}, {"branches": 2, "range_cm-1": [463, 466], "kinetic_energy_percent": {"O": 98}}, {"branches": 2, "range_cm-1": [532, 544], "kinetic_energy_percent": {"C": 44, "H": 31, "N": 25}}, {"branches": 2, "range_cm-1": [566, 577], "kinetic_energy_percent": {"N": 50, "C": 40}}, {"branches": 6, "range_cm-1": [603, 621], "kinetic_energy_percent": {"O": 78, "Cl": 20}}, {"branches": 2, "range_cm-1": [673, 677], "kinetic_energy_percent": {"C": 77, "H": 19}}, {"branches": 2, "range_cm-1": [685, 701], "kinetic_energy_percent": {"H": 71, "C": 13, "N": 12}}, {"branches": 2, "range_cm-1": [739, 744], "kinetic_energy_percent": {"C": 56, "H": 22, "N": 21}}, {"branches": 2, "range_cm-1": [829, 839], "kinetic_energy_percent": {"H": 64, "C": 34}}, {"branches": 4, "range_cm-1": [847, 860], "kinetic_energy_percent": {"H": 49, "C": 34, "N": 16}}, {"branches": 4, "range_cm-1": [876, 933], "kinetic_energy_percent": {"O": 51, "H": 33, "C": 11}}, {"branches": 2, "range_cm-1": [972, 979], "kinetic_energy_percent": {"H": 75, "C": 24}}, {"branches": 2, "range_cm-1": [992, 997], "kinetic_energy_percent": {"H": 68, "C": 31}}, {"branches": 2, "range_cm-1": [1038, 1046], "kinetic_energy_percent": {"C": 50, "N": 40}}, {"branches": 10, "range_cm-1": [1055, 1138], "kinetic_energy_percent": {"O": 31, "H": 25, "Cl": 24, "C": 15}}, {"branches": 2, "range_cm-1": [1150, 1159], "kinetic_energy_percent": {"H": 73}}, {"branches": 2, "range_cm-1": [1233, 1242], "kinetic_energy_percent": {"H": 74, "C": 24}}, {"branches": 2, "range_cm-1": [1317, 1326], "kinetic_energy_percent": {"C": 57, "H": 28, "N": 14}}, {"branches": 2, "range_cm-1": [1332, 1336], "kinetic_energy_percent": {"C": 53, "N": 35, "H": 12}}, {"branches": 2, "range_cm-1": [1376, 1381], "kinetic_energy_percent": {"H": 79, "C": 18}}, {"branches": 2, "range_cm-1": [1474, 1477], "kinetic_energy_percent": {"C": 62, "H": 31}}, {"branches": 2, "range_cm-1": [1529, 1534], "kinetic_energy_percent": {"C": 53, "H": 40}}, {"branches": 2, "range_cm-1": [1594, 1598], "kinetic_energy_percent": {"C": 79, "N": 10, "H": 10}}, {"branches": 2, "range_cm-1": [1637, 1646], "kinetic_energy_percent": {"C": 79, "H": 17}}, {"branches": 2, "range_cm-1": [1657, 1664], "kinetic_energy_percent": {"H": 82, "N": 11}}, {"branches": 2, "range_cm-1": [3177, 3177], "kinetic_energy_percent": {"H": 92}}, {"branches": 4, "range_cm-1": [3190, 3194], "kinetic_energy_percent": {"H": 92}}, {"branches": 2, "range_cm-1": [3215, 3216], "kinetic_energy_percent": {"H": 91}}, {"branches": 2, "range_cm-1": [3393, 3402], "kinetic_energy_percent": {"H": 95}}, {"branches": 2, "range_cm-1": [3506, 3513], "kinetic_energy_percent": {"H": 91}}], "zero_point_energy_meV_per_atom": 181.0, "vibrational_free_energy_meV_per_atom": {"50 K": 180, "100 K": 178, "200 K": 169, "298 K": 156, "600 K": 94, "1000 K": -29}, "vibrational_entropy_J_per_K_mol_atoms": {"50 K": 2.9, "100 K": 6.1, "200 K": 10.9, "298 K": 14.7, "600 K": 24.5, "1000 K": 34.1}, "isochoric_heat_capacity_J_per_K_mol_atoms": {"50 K": 3.7, "100 K": 5.6, "200 K": 8.4, "298 K": 11.1, "600 K": 16.9, "1000 K": 20.4}, "isochoric_specific_heat_at_298_K_J_per_g_K": 0.699, "mean_on_site_force_constant_N_per_m": {"Ag": 99, "C": 814, "O": 333, "N": 721, "H": 244, "Cl": 1274}, "rms_displacement_along_one_axis_at_298_K_Å": null, "rms_displacement_along_one_axis_at_0_K_Å": null, "rms_displacement_by_axis_at_298_K_Å": null}, "ground_state": {"method": "r²SCAN+rVV10", "program": "dft", "energy_above_hull_meV_per_atom": 631, "magnetic_order": "none"}, "notes_on_the_results": {"notes": ["No mode is imaginary at the wavevectors that were calculated. Between them the interpolation dips to 19i cm⁻¹ in a few modes, which is probably its own error. Calculated directly at q = (1/4, 1/4, 0), where it gave 16i, the lowest mode is 20 cm⁻¹. At its other dips, calculated directly, the lowest mode is 24 cm⁻¹ at q = (1/4, 0, −1/2). The interpolation dips at q = (1/6, −1/3, 1/6) too, where there is no direct result.", "The zone's boundary is listed only where a wave doubles the cell. The softest mode there has 62% of its kinetic energy on Ag and 14% on O. Ag moves furthest.", "The displacements are unsettled and may be far off, and the sums at 50 to 200 K are less sure than the rest, since they rest on the longest waves, which the interpolation makes too soft.", "A mode at Γ or on the zone's boundary is too soft, beside the calculation's noise, to be sure of its frequency or that it's real.", "The dispersion's lines are in the reciprocal axes of the conventional cell, and run from Γ up to the wave that doubles the primitive cell. A point with * is interpolated, which is least sure for the lowest branches, and can make a real mode imaginary. At ζ = 0 the longitudinal modes have their shift for that direction. On a superlattice under 10 Å across, a low mode with * can be off by half or more, as one was in our test of HfVGe. Here the interpolation may well make the lowest modes too soft. Only the lowest and the highest modes are listed, and … stands for the rest."]}, "run_times": {"this_property": ["r²SCAN+rVV10 single point, 645 runs: from 8 s (38 atoms, 48 k-points) to 3.0 min (152 atoms, 12 k-points) on 16 vCPUs, summing to 7.4 h.", "r²SCAN DFPT permittivity and Born charges with their ground state (38 atoms, 30 k-points, further k-points of its own for the field's response): 25 s on 16 vCPUs (Intel Xeon).", "phonopy, phonon spectrum and thermal properties from given force constants (38 atoms): 22 s on 4 vCPUs (AMD EPYC).", "phonopy, phonon density of states from given force constants (38 atoms): 9 s on 4 vCPUs (AMD EPYC).", "phonopy, phonon dispersion from given force constants (38 atoms): 3 s on 4 vCPUs (AMD EPYC).", "Together these used 119 vCPU-hours."]}}